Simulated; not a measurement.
{"formula": "Ca2PdAu", "space_group": "P2_1/m", "property": "optical response and colour of a metal", "method": {"name": "r²SCAN", "program": "dft", "known_error": "In our tests on 21 metals, its reflectance near 633 nm missed the measured one by 4 percentage points in the median, but by 19 to 28 in copper, TiN and AuAl₂, and in an earlier test by 38 in VN."}, "notes": ["The spectrum is that of independent particles, without local fields or spin–orbit coupling. The free electrons' damping isn't calculated, but taken as 0.1 eV. The transitions between bands are smeared by 0.1 eV, and their lifetimes, which would smooth peaks and dips, are left out.", "A reflectance is a flat surface's at normal incidence, and the colour is that of its mirror reflection in daylight. They and ε are means over polarisations. The film is free-standing and has that mean ε, and the sunlight is AM1.5G. The sphere is far smaller than the wavelength, and a value for a range is a mean over photon energy.", "r²SCAN puts the filled d bands of Au too high, so any transitions from them begin too low, in a true metal by some tenths of an eV.", "The lowest plasmon is taken as the first energy at which ε₁ rises through zero with an ε₂ under 2, or under 5 if that zero is sharp. The strongest peak of energy loss can lie far higher. Over 8 eV ε₁ often grazes zero, so the plasmon can be many eV wide, and another zero could have counted. Its energy hasn't been tested against measurement."], "caution": "The crystal's structure or ground state is in some doubt; see the notes after the results.", "structure": {"cell": {"a": 5.81, "b": 4.469, "c": 7.952, "beta": 110.15}, "sites": [["Ca", "2e", 0.2162, 0.25, 0.4313], ["Ca", "2e", 0.2228, 0.25, 0.9281], ["Pd", "2e", 0.6531, 0.25, 0.2892], ["Au", "2e", 0.6581, 0.25, 0.7887]], "relaxed_in": "r²SCAN", "starting_structure": "a calculated one from the Alexandria database"}, "values": {"unscreened_plasma_energy_of_free_electrons_eV": 4.31, "least_unscreened_plasma_energy_over_polarisations_eV": 3.45, "polarisation_of_plasmon_and_onset": "in the direction in which the crystal conducts best", "lowest_plasmon_eV": 8.5, "interband_onset_eV": null, "reflectance_percent": {"450 nm": 47, "550 nm": 56, "633 nm": 58, "650 nm": 57}, "permittivity_at_633_nm": {"ε1": -5.0, "ε2": 17}, "interband_ε2": {"0.5 eV": 20, "0.75 eV": 17, "1 eV": 13, "1.25 eV": 15, "1.5 eV": 20, "2 eV": 16, "3 eV": 8.0, "5 eV": 3.9}, "plasmonic_quality_−ε1/ε2_at_633_nm": 0.3, "colour_CIELAB": {"L*": 79, "a*": 1, "b*": 8, "C*": 8}, "sunlight_absorbed_by_an_opaque_piece_percent": 44, "daylight_through_a_10_nm_film_percent": 35, "width_of_hyperbolic_range_eV": 0.0, "absorption_of_a_small_sphere_in_water_um2_per_um3": {"400 to 700 nm": 26, "700 to 1350 nm": 8.0}, "mean_interband_ε2_from_800_to_2500_nm": 16}, "ground_state": {"method": "r²SCAN", "program": "dft", "energy_above_hull_meV_per_atom": 0, "magnetic_order": "none"}, "notes_on_the_results": {"notes": ["The free electrons' plasma energy is 4.31 eV (5.1 along b, 4.2 at 7° from c and 3.5 nearly perpendicular to the bc plane). The plasmon is given for light polarised in the direction in which the crystal conducts best. That polarisation's ε₁ first rises through zero at 1.16 eV, but with an ε₂ of 9.0 that is too damped to count as a plasmon. The lowest zero that is sharp, or has little loss, is the plasmon at 8.50 eV.", "Up to 8 eV, the mean ε₂ of the transitions between bands has local peaks of 21 at 1.6 eV and 4.1 at 5.3 eV. For light polarised in the direction in which the crystal conducts best, the ε₂ of the transitions between bands is already over 1 at 0.3 eV, the lowest energy that is looked at, so no onset is given. A clear window, in which it stays under 1 just above the plasmon, is looked for only where the plasmon lies under 5 eV.", "At 633 nm, depending on the polarisation, the reflectance runs from 52 to 62%, a contrast of 10 points.", "Between 0.5 and 5 eV, a small sphere of it in water absorbs with its most prominent peak at 4.22 eV, where its cross-section for each volume is 88 μm² per μm³ and ε is −1.8 + 3.4i for the polarisation that absorbs most. The sphere's plasmon needs ε₁ near −3.5 and a small ε₂.", "From 4.35 eV to 6.97 eV, ε₁ is negative for one polarisation and positive for another, and that is the widest of several such stretches. But to count as hyperbolic it has to be larger in size than ε₂ in both, and no such range is 0.05 eV wide. Within that stretch it comes nearest at 5.41 eV, where ε is −0.87 + 3.4i along b and 1.1 + 4.0i at 6° from c.", "The remaining notes are on the crystal's structure and ground state.", "Learned potentials relaxed some other structures of this formula and put them higher, and DFT didn't calculate them, so one may still be lower."]}, "run_times": {"this_property": ["r²SCAN single point with independent-particle optics (8 atoms, 324 k-points, 85 empty bands): 24 min on 4 vCPUs (AMD EPYC)."]}}